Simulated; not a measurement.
{"formula": "Lu5Y3O12", "space_group": "I2_12_12_1", "property": "Pockels effect", "method": {"name": "r²SCAN perturbation theory for χ⁽²⁾, the Raman tensors, the Born charges and the vibrations at Γ, in a clamped cell at 0 K and at low optical frequency", "program": "The DFT code, with our own scripts for combining those by Veithen, Gonze and Ghosez's formula", "known_error": "In our tests on ten bulk crystals with gaps over 1.5 eV in r²SCAN, a main entry was typically 16% from the measured one and 0.6 to 1.3 times it, but three or four times off against films of AlN and GaN, and other entries were rougher."}, "notes": ["r is in Voigt's notation, with x, y and z along a, b and c. Symmetry gives the entries that aren't listed, and all change sign in the inverted crystal.", "Each largest value is over all polarisations of the light and directions of the field. The field's sense, which isn't given, is the one that makes r positive, and its parts' signs follow that.", "A field E changes the refractive index n by −n³rE/2.", "A direction in square brackets is a lattice vector's.", "The remaining notes are on the crystal's structure and ground state.", "The gap in r²SCAN is typically 20 to 30% too narrow, by our tests."], "values": {"largest_r_pm_per_V": 0.14, "largest_n3r_pm_per_V": 1.08, "largest_n3r_over_the_permittivity_along_the_field_pm_per_V": 0.08, "of_the_largest_r": {"light_polarised": "along [011]", "field": "along a", "electrons_part_pm_per_V": 0.04, "ions_part_pm_per_V": 0.1, "clamped_permittivity_along_the_field": 12.7, "vibrations_that_give_most": [{"frequency_cm-1": 375, "part_pm_per_V": -0.12, "kinetic_energy": "91% on O"}, {"frequency_cm-1": 389, "part_pm_per_V": 0.08, "kinetic_energy": "95% on O"}]}, "r_pm_per_V": {"r41": -0.14, "r63": -0.08, "r52": -0.07}, "electrons_parts_pm_per_V": {"r41": -0.04, "r63": -0.04, "r52": -0.04}, "ions_parts_pm_per_V": {"r41": -0.1, "r63": -0.04, "r52": -0.03}, "refractive_indices_for_light_polarised": {"along a": 1.954, "along b": 1.955, "along c": 1.956}}, "structure": {"cell": {"a": 10.451, "b": 10.452, "c": 10.448}, "sites": [["Lu", "4a", 0.2169, 0, 0.25], ["Lu", "4a", 0.7183, 0, 0.25], ["Lu", "4b", 0.25, 0.7181, 0], ["Lu", "4c", 0, 0.25, 0.2828], ["Lu", "4c", 0, 0.25, 0.7809], ["Y", "4b", 0.25, 0.2187, 0], ["Y", "8d", -0.0003, 0.4983, 0.501], ["O", "8d", 0.0966, 0.141, 0.1317], ["O", "8d", 0.1002, 0.3556, 0.6301], ["O", "8d", 0.1302, 0.0993, 0.8552], ["O", "8d", 0.1306, 0.4003, 0.357], ["O", "8d", 0.1412, 0.3717, 0.8986], ["O", "8d", 0.1436, 0.1307, 0.4006]], "relaxed_in": "r²SCAN", "starting_structure": "a guess, made by putting other elements into another crystal's structure, and relaxing or resizing it with learned potentials"}, "ground_state": {"method": "r²SCAN", "program": "dft", "energy_above_hull_meV_per_atom": 2, "magnetic_order": "none"}, "notes_on_the_results": {"notes": ["The electrons' response keeps r²SCAN's own gap, which is about 4.4 eV on its k-mesh, though a mesh can miss the band edges. The cell is clamped, as above its acoustic resonances, so the part that a piezoelectric strain adds is left out.", "The product n³r is largest for about the same light and field as r.", "The ratio of n³r to the clamped permittivity along the field is largest for about the same light and field as r."]}, "run_times": {"this_property": ["r²SCAN DFPT Raman tensors and χ⁽²⁾ with their ground state (40 atoms, 2×2×2 k-mesh, 3×3×3 k-mesh for the density and further k-points of its own for the field's response): 6.7 min on 16 vCPUs (Intel Xeon).", "r²SCAN DFPT Γ-point phonons, permittivity and Born charges with their ground state (40 atoms, 3×3×3 k-mesh, further k-points of its own for the field's response): 6.0 min on 16 vCPUs (AMD EPYC).", "Together these used 3.4 vCPU-hours."]}}